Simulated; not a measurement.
{"property": "binding of a point defect to a dislocation", "host": "AlAs", "host_structure": "zinc-blende", "dislocation": "perfect 60° dislocation", "burgers_vector": "1/2⟨110⟩, 4.02 Å long", "line": "⟨110⟩", "glide_plane": "{111}", "core": "As core", "form": "glide set, with a 5/7 ring and a single period (rings as seen along the line)", "defect": "C in place of Al", "series": ["Substitutes for Al, and its vacancy, at the perfect 60° dislocation (As core) in AlAs, by defect", "C in place of Al at the dislocations of AlAs, by dislocation"], "definition": "The defect's energy in the perfect crystal less that at its best place found at the core, each over the same cell without it, so that a positive value means attraction. The defect is defined by the atoms added and removed, and may take any shape. The main value has the Fermi level at the middle of each method's own gap, and on each side the charge that HSE06 makes stable there, among those found. The cores' own bands keep their filling. The guest has left its site and is bonded to Al, as when it changes places with a neighbour, both at the core and in the perfect crystal. No start had the guest and that neighbour far apart, which may be lower still.", "cell": "A periodic cell of 576 atoms, 16.1 Å long along the line, has two straight dislocations of opposite sign. Each lies 20 Å from the nearest other, and the cell was strained to cancel its mean stress, except along the line. They were begun undissociated, and the cell is too small for widely split partials. The two cores are chemically unlike, and can carry opposite charges, which shifts each one's electrostatic potential. One dislocation takes the defect.", "method": "Plane-wave PAW DFT in our DFT code, at 0 K, with no vibrations or spin–orbit coupling. Every run has a cutoff of 330 eV (the middle of its fade, and below the program's default for many elements), with our DFT code's larger frozen core for As, and Gaussian smearing of 0.01 eV. r²SCAN relaxed the structures, at its own lattice. The values in HSE06 and a dielectric-dependent r²SCAN hybrid (12.1% exact exchange, which is 1/ε∞ in r²SCAN) are single points on those. Each supercell's energy follows our DFT code's search for lower electronic states, magnetic ones included. The reference is a perfect supercell of 576 atoms with the same length along the line. Forces are under 0.02 eV/Å, at the k-point (¼, ¼, ¼). Charged cells have Kumagai and Oba's correction, with r²SCAN's static permittivity (a mean of 10.3), and the two cells are aligned by the potential at the atoms farthest from the cores. A charge counts only where our own test finds its carriers bound to the defect, and not spread through the cell or along a core. A carrier that only a hybrid's own relaxation would trap is missed.", "search": "At the core the learned potential PET-MAD made 55 relaxations, from unlike sites and from random leaps. At each charge of the main search another learned potential relaxed 35 starts. DFT relaxed 34 structures: the lowest of those and some sites picked for their strain or bonding, and at other charges its own lowest and some with a bond opened, and some in which the guest had changed places with a neighbour, on selected bonds only. The perfect crystal was searched likewise, with 17 in DFT, some from such a change of places.", "known_errors": "This kind of calculation missed its small check against measurements. In Si, r²SCAN binds neutral O 44% and neutral B 90% more strongly than measured, and neutral Au 53% more weakly, though measurements average over sites. A weaker check of sites, mostly against images of nitride alloys, passed with 9 of 10: in eight cases in GaN, AlN and diamond (four from one experiment) r²SCAN puts the solute on the observed side of the core, as its size alone would, and in GaN it picks the dislocation that gathers more Al, but not the one that gathers more Mg. Binding energies in other hosts, and the charge levels, are unchecked. In 15 repeats, a cell with 1.8 times the atoms changed r²SCAN's binding by 0.025 eV (3%) on average, and by up to 0.08 eV (20%) for a charged dopant in GaAs. In 5, a longer line changed it by 0.016 eV (1%) on average. In 29 random cases, two searches from different seeds, one twice as wide and neither with exchanges of atoms, gave main values within 0.05 eV in 25. For a vacancy and an interstitial in SiC they differed by 0.6 and 0.7 eV (19 and 66%). In 6 cases the energy at some charge differed by over 0.1 eV, so the other charges and the levels are less sure. On 67 bindings in 14 semiconductors, r²SCAN in VASP differed by 0.024 eV (2%) on average, and at most by 0.18 eV (43%), for Cu in InP. That leaves out five in which VASP ended in another spin state, and those in which it gave no value. In 58 tests of r²SCAN, PBEsol and RPBE on small cells, these settings gave forces within 0.5% of those at 600 eV with the default cores.", "doubts": ["A charged defect's binding here includes the electrostatic potential of a charged line, which depends on the distance to the other core, and in a real crystal on its screening."], "charge": {"at_the_core": 1, "in_the_perfect_crystal": 0}, "binding_energy_eV": {"r²SCAN": 1.58, "HSE06": 1.78, "dielectric-dependent r²SCAN hybrid": 1.72}, "agreement": "All find attraction. They span 0.20 eV, or 12% of their mean size.", "by_charge": {"+2": {"r²SCAN at the core": "1 As + 3 Al at 1.95–2.09 Å, 1.0 μB, but not stable while the clean core is neutral, so the core itself may hold these carriers", "r²SCAN in the perfect crystal": "not calculated"}, "+1": {"r²SCAN at the core": "1 As + 3 Al at 1.95–2.09 Å, 0.0 μB", "r²SCAN in the perfect crystal": "1 As + 3 Al at 2.00–2.10 Å, 0.0 μB", "binding_eV": {"r²SCAN": 1.79, "HSE06": 1.81}}, "0": {"r²SCAN at the core": "1 As + 3 Al at 1.97–2.03 Å, 1.0 μB", "r²SCAN in the perfect crystal": "1 As + 3 Al at 2.05–2.06 Å, 1.0 μB", "binding_eV": {"r²SCAN": 1.33, "HSE06": 1.36}}, "−1": {"r²SCAN at the core": "3 Al + 1 As at 1.94–2.02 Å, 0.0 μB, but not stable while the clean core is neutral, so the core itself may hold these carriers", "r²SCAN in the perfect crystal": "3 Al + 1 As at 2.02–2.08 Å, 0.0 μB"}, "−2": {"r²SCAN at the core": "leaves electrons in a band", "r²SCAN in the perfect crystal": "3 Al + 1 As at 1.99–2.05 Å, 1.0 μB, and metastable, as freeing carriers to a band gains 0.21 eV"}, "−3": {"r²SCAN at the core": "changes the other dislocation's bonds, probably by passing carriers to it", "r²SCAN in the perfect crystal": "3 Al + 1 As at 1.96–2.09 Å, 0.0 μB, and metastable, as freeing carriers to a band gains 0.59 eV"}}, "charge_levels": {"about": "Transitions between the charges that count, in eV above the perfect crystal's valence edge, so with no shallow, hydrogen-like ones. HSE06 has only the charges that r²SCAN makes stable, or nearly so, in or near its gap, at the core or in the crystal. The core's are given only within the window in which the clean core stays neutral, as judged by the clean array's bands and by opening or forming a bond to trap two carriers, with like trials of one. Here it's narrowed by a deeper trap, which separate runs found by relaxing a guest's charged form without the guest.", "r²SCAN": {"crystal's_gap": 1.81, "in_the_perfect_crystal": {"+1/0": 0.69, "0/−1": 1.14}, "window": [0.59, 1.35], "at_the_core": {"+1/0": 1.15}, "binding_eV_with_the_Fermi_level_at_the_window's_ends": [1.79, 1.12]}, "HSE06": {"crystal's_gap": 2.09, "in_the_perfect_crystal": {"+1/0": 1.01, "0/−1": 1.4}, "window": [0.83, 1.65], "at_the_core": {"+1/0": 1.46}, "binding_eV_with_the_Fermi_level_at_the_window's_ends": [1.81, 1.11]}}, "by_place": {"about": "r²SCAN's binding at each unlike place that it relaxed, with the charge +1 there and in the perfect crystal. In the crystal the guest has changed places with a neighbour, so a place where it has kept its site is omitted, unless that is the best. Where the guest has left its site, x and y are its own, and the volume is that site's.", "columns": ["x from the core's middle (Å)", "y", "the clean site's volume (% over the crystal's)", "nearest atoms", "binding (eV)"], "rows": [[-0.8, -3.5, -6.2, "1 As + 3 Al at 1.95–2.09 Å", 1.79], [2.4, -3.4, -6.2, "1 As + 3 Al at 1.99–2.07 Å", 1.42], [-1.4, -0.4, -5.5, "2 As + 2 Al at 1.99–2.08 Å", 0.82], [0.8, -0.6, -6.2, "2 As + 1 Al at 1.87–1.97 Å", 0.53]]}, "structures_in_r²SCAN": {"about": "Of the main states. Atoms are given in Å from the guest, with z along the line, and at the core y normal to {111}. The crystal's nearest neighbours are 2.46 Å apart. A Löwdin charge depends on its basis, and suits only a comparison of the two places.", "clean_core": {"period_ang": 4.02, "in_8.03_ang_of_line": {"rings_of_3_4_5_or_7_atoms": {"5": 2, "7": 6}, "atoms_without_their_four_usual_neighbours": {"As bonded to 2 Al and 1 As": 2, "As bonded to 3 Al and 1 As": 2}}, "shortest_and_longest_bonds_ang": {"Al–As": [2.38, 2.6], "As–As": [2.46, 2.46]}, "least_and_greatest_bond_angle_deg": [81, 135]}, "at_the_core": {"ang_from_the_core's_middle": 3.6, "side": "the extra half-plane's (compressed)", "clean_site's_Voronoi_volume_percent_over_the_crystal's": -6.2, "clean_site's_neighbours": {"As": 4}, "electron's_potential_energy_at_the_clean_site_over_the_far_atoms'_eV": 0.54, "nearest_atoms": "1 As + 3 Al at 1.95–2.09 Å", "ang_off_its_site": 2.29, "host_atoms_that_moved_over_0.3_bonds": 1, "Lowdin_charge_e": -0.94, "moment_added_to_the_cell_muB": 0.0, "charge_correction_eV": 0.07, "shape": "The guest has left its site and is bonded to Al, as when it changes places with a neighbour. The clean site is the one that it has left.", "atoms": ["C 0.00 0.00 0.00", "As 1.79 0.74 -0.20", "Al -0.97 0.70 -1.61", "Al -0.05 -2.02 -0.04", "Al -0.88 0.71 1.76", "As -0.58 3.15 -1.52", "As 1.54 3.18 -0.33", "As 3.15 0.10 1.74", "As 1.00 -3.10 1.88", "As -3.33 0.17 -1.77", "As -2.31 -2.99 0.05", "As 1.00 -3.11 -2.02", "As 3.12 0.06 -2.25", "As -0.15 -0.02 -3.86", "As -3.26 0.20 2.12", "As -0.53 3.13 2.36", "As -0.14 -0.02 3.97", "Al 3.28 -2.36 1.74", "Al 2.01 0.99 3.81"]}, "in_the_perfect_crystal": {"nearest_atoms": "1 As + 3 Al at 2.05–2.06 Å", "ang_off_its_site": 2.5, "host_atoms_that_moved_over_0.3_bonds": 1, "Lowdin_charge_e": -0.91, "moment_added_to_the_cell_muB": 1.0, "guest's_Hirshfeld_moment_muB": 0.11, "relaxation_volume_from_the_cell's_pressure_ang3": -22.9, "shape": "The guest has left its site and is bonded to Al, as when it changes places with a neighbour.", "atoms": ["C 0.00 0.00 0.00", "As 0.00 -2.05 0.00", "Al 1.95 0.66 0.00", "Al -0.97 0.66 -1.69", "Al -0.97 0.66 1.69", "As -1.13 3.15 -1.96", "As -1.13 3.15 1.97", "As 2.27 3.15 0.00", "As -3.38 -0.02 -1.97", "As 3.39 -0.02 -1.94", "As -3.38 -0.02 1.97", "As 3.39 -0.02 1.95", "As -0.01 -0.01 -3.92", "As -0.01 -0.02 3.92", "As 1.17 -3.26 -2.02", "As -2.33 -3.26 0.00", "As 1.17 -3.26 2.03"]}}, "run_times": ["r²SCAN relaxation of the host alone in the dipole's cell, with a search for lower electronic states, in our DFT code (576 atoms): 31 s on one H100.", "a search of a defect's sites and shapes, with the learned potential PET-MAD, 2 runs (576 atoms): 145 to 353 s each on 16 vCPUs (AMD EPYC 9755, Intel Xeon).", "r²SCAN relaxation of the defect in the dipole's cell, with a search for lower electronic states, in our DFT code, 34 runs (576 atoms): 30 to 186 s each on one H100.", "relaxations with a learned potential, and not DFT, 11 runs (576 atoms): 2 to 9 s each on one shared H100.", "r²SCAN relaxation of the host after the guest has left, in the dipole's cell, with a search for lower electronic states, in our DFT code, 5 runs (576 atoms): 31 to 71 s each on one H100.", "HSE06 single point of the defect in the dipole's cell, with a search for lower electronic states, in our DFT code, 4 runs (576 atoms): 49 to 55 s each on one H100.", "HSE06 single point of the host alone in the dipole's cell, with a search for lower electronic states, in our DFT code (576 atoms): 49 s on one H100.", "r²SCAN relaxation of carriers that the clean core traps, in the dipole's cell, with a search for lower electronic states, in our DFT code, 8 runs (576 atoms): 31 to 216 s each on one H100.", "HSE06 single point of carriers that the clean core traps, in the dipole's cell, with a search for lower electronic states, in our DFT code, 2 runs (576 atoms): 49 to 68 s each on one H100.", "dielectric-dependent r²SCAN hybrid single point of the defect in the dipole's cell, with a search for lower electronic states, in our DFT code (576 atoms): 70 s on one H100.", "dielectric-dependent r²SCAN hybrid single point of the host alone in the dipole's cell, with a search for lower electronic states, in our DFT code (576 atoms): 70 s on one H100.", "r²SCAN relaxation of the host alone in the perfect supercell, with a search for lower electronic states, in our DFT code (576 atoms): 24 s on one H100.", "r²SCAN relaxation of the defect in the perfect supercell, with a search for lower electronic states, in our DFT code, 17 runs (576 atoms): 27 to 76 s each on one H100.", "HSE06 single point of the defect in the perfect supercell, with a search for lower electronic states, in our DFT code, 4 runs (576 atoms): 46 to 54 s each on one H100.", "HSE06 single point of the host alone in the perfect supercell, with a search for lower electronic states, in our DFT code (576 atoms): 50 s on one H100.", "dielectric-dependent r²SCAN hybrid single point of the defect in the perfect supercell, with a search for lower electronic states, in our DFT code (576 atoms): 74 s on one H100.", "dielectric-dependent r²SCAN hybrid single point of the host alone in the perfect supercell, with a search for lower electronic states, in our DFT code (576 atoms): 72 s on one H100."]}